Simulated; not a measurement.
{"material": "amorphous SiO₂/largely crystalline HfO₂ with an oxide layer of 50% V and 50% Zr", "family": "dipole layers between amorphous silica and largely crystalline hafnia", "design": {"dopant": "V", "codopant": "Zr", "share": 50}, "added_cations_1e14_per_cm2": {"V": 3.63, "Zr": 3.63}, "method": "Learned potentials made this structure. NEP89 quenched the two films, and PET-MAD relaxed them, and then, with every mass set to 25 u, melted the middle of the stack at 5000 K, held it at 3200 K for 4.5 ps, cooled it to 1400 K in 9 ps and then to 100 K, and relaxed it. r²SCAN at 500 eV (PAW, Γ point, dipole correction) then relaxed it for up to 12 steps, towards 0.12 eV/Å. Atoms tagged 0 stayed where the potentials put them, and those tagged 2 moved as one body. The undoped stacks' and crystalline oxides' values were calculated beforehand in the DFT code, with the same PAW files. A threshold shift is the vacuum step of a blank, which is the same stack with a layer of HfO₂, less this stack's.", "check_against_measurements": "This method missed its check: for six elements, differences between mean shifts were 0.32 V off, where 0.25 was allowed and predicting no change gives 0.44. That supports a large change's direction, and not its size. The other quantities are unchecked. No measured shift was compared for V. No measured shift was compared for Zr.", "limits": "There is no silicon channel, gate metal or fixed charge, and the layer was put at the interface by hand. The potentials have no explicit long-range electrostatics. PET-MAD's energies favour large dipoles more than r²SCAN's do, so it probably exaggerates differences between layers. The slab's free faces can set its gap. The melt's height is fixed by an assumed volume for each oxide, which the added thickness mostly repeats.", "note": "This is one small glass. Its step scatters from glass to glass by 0.6 to 1.2 V, depending on the layer, so only the mean of many is a prediction. A state's shares are as the DFT code divides it among the atoms, and another division would give other shares.", "zero_of_the_shifts": "The blank only adds HfO₂ to HfO₂, which should shift nothing, yet its vacuum step lies 0.26 ± 0.05 V from that of the stack with no layer, for an unknown cause. So the zero of these shifts is unsure by about that much, and those from the blank were mostly more negative than the measured ones. This layer's mean shift is negative from the blank and positive from the stack with no layer, so the calculation doesn't show which way it moves a threshold.", "threshold_shift_of_all_cells_V": {"mean": -0.211, "standard_error": 0.069, "cells": 127, "mean_from_the_stack_with_no_layer": 0.052}, "r2SCAN": {"vacuum_step_hafnia_less_silica_eV": -1.561, "slab_gap_eV": 2.471, "highest_filled_state_shares": {"O": 0.95, "Si": 0.0, "Hf": 0.05, "V": 0.0, "Zr": 0.0}, "lowest_empty_state_shares": {"O": 0.24, "Si": 0.0, "Hf": 0.01, "V": 0.73, "Zr": 0.02}, "threshold_shift_V": -0.084, "largest_force_left_eV_per_angstrom": 0.084, "dopants": {"V": {"effective_coordination_number": 4.05, "oxygen_bond_angstrom": 1.739, "share_of_its_oxygens_on_Si": 0.19, "share_of_its_oxygens_on_Hf": 0.38}, "Zr": {"effective_coordination_number": 5.15, "oxygen_bond_angstrom": 2.09, "share_of_its_oxygens_on_Si": 0.2, "share_of_its_oxygens_on_Hf": 0.5}}, "Si_O_Si_bridges": 45, "oxygens_on_one_Si": 6, "O_O_bonds": 0}, "structure_from_the_learned_potentials": {"cell_angstrom": [10.5, 10.5, 29.0], "elements": "O Si Si O O Si Si O O Si O O Si O O O O O Si O O O O O O O O O Si O O Si O O O Si Si O O O Si O O O Si O O Si O O Si Si Si O Si O O O O Si O O Si Si Si O Si Si O O O O O O Hf O Hf Hf O O O O Hf Hf O Hf O O O O O O Hf Hf O O Hf Hf O O Hf O O Hf Hf O O O O Hf Hf O O Hf O O Hf O O O O O Hf O O Hf O Hf O Hf O O O O Hf O O O Hf O O O O Hf O O O V O Zr O Zr O O O O Zr O O O Zr O O V V O O O O V", "tags": "01110100000101101000111101010101000000001111011110100011100101011101100111221122212122111222121122112212222111121121112212121211122222121122112111111111111111111111111111", "positions_angstrom": [[0.079, 10.281, 7.375], [8.862, 3.893, 10.945], [6.667, 5.598, 10.303], [1.201, 3.57, 9.558], [1.404, 2.57, 7.171], [6.954, 3.173, 8.798], [5.028, 10.358, 6.739], [2.867, 2.865, 5.061], [10.083, 4.404, 7.394], [9.795, 4.608, 5.783], [2.537, 8.238, 8.143], [8.427, 3.231, 9.518], [1.362, 2.436, 5.549], [9.178, 7.789, 11.028], [4.758, 0.295, 10.784], [9.0, 10.304, 5.216], [7.469, 6.749, 9.498], [5.268, 10.115, 8.318], [1.043, 3.939, 7.971], [8.203, 4.44, 5.432], [8.724, 9.06, 8.735], [5.503, 6.219, 11.203], [1.603, 1.21, 10.724], [0.888, 9.35, 9.66], [4.459, 1.349, 6.435], [0.3, 9.96, 12.13], [0.972, 0.906, 5.159], [4.32, 8.269, 10.105], [0.024, 10.211, 5.737], [2.252, 3.3, 12.142], [4.045, 9.175, 6.206], [4.952, 1.889, 10.506], [6.815, 3.069, 7.215], [0.403, 8.743, 5.216], [2.076, 5.134, 7.576], [9.358, 0.05, 8.427], [3.682, 5.298, 7.798], [0.218, 3.483, 5.022], [10.279, 6.094, 5.333], [7.656, 1.917, 5.096], [4.092, 6.732, 10.578], [0.424, 2.855, 14.407], [7.443, 4.663, 11.434], [3.6, 2.578, 9.938], [0.621, 7.326, 5.956], [3.78, 5.694, 9.374], [5.433, 2.762, 11.754], [5.279, 9.563, 9.868], [6.77, 9.118, 10.391], [2.228, 7.192, 5.745], [10.345, 6.629, 11.077], [4.264, 2.882, 5.907], [7.805, 0.562, 5.961], [8.265, 0.832, 7.506], [0.508, 0.068, 10.638], [6.126, 1.943, 9.393], [6.21, 4.573, 9.158], [6.435, 10.212, 5.956], [4.238, 3.925, 7.164], [2.082, 6.647, 13.053], [4.31, 6.599, 7.044], [0.959, 6.87, 9.926], [3.308, 7.849, 6.754], [2.136, 2.73, 10.625], [1.09, 8.003, 8.788], [9.716, 0.718, 9.847], [7.058, 3.302, 5.644], [8.038, 8.215, 9.928], [3.036, 6.567, 11.755], [5.545, 3.432, 5.027], [0.199, 7.421, 7.54], [9.359, 2.914, 12.113], [9.824, 0.336, 20.261], [7.157, 8.871, 17.069], [4.144, 3.819, 22.452], [0.262, 3.822, 23.926], [5.644, 9.087, 19.924], [5.669, 5.534, 19.888], [5.559, 5.574, 21.969], [3.029, 5.569, 22.164], [2.703, 0.318, 23.974], [2.693, 0.134, 16.762], [6.807, 2.068, 23.552], [0.293, 5.697, 19.78], [8.281, 5.569, 22.164], [6.808, 9.067, 23.552], [6.618, 3.71, 16.478], [7.117, 1.134, 16.681], [0.326, 9.557, 14.96], [7.953, 7.317, 23.976], [5.512, 3.822, 23.924], [5.556, 2.072, 21.967], [3.001, 7.162, 18.627], [1.558, 9.066, 23.554], [8.652, 2.17, 18.726], [7.152, 4.473, 19.28], [1.558, 5.568, 23.555], [4.145, 7.319, 22.453], [4.086, 4.114, 16.417], [1.926, 7.814, 17.134], [1.558, 2.068, 23.552], [0.262, 0.322, 23.926], [9.655, 8.998, 18.045], [9.395, 3.819, 22.452], [9.394, 7.32, 22.452], [0.261, 7.323, 23.928], [0.307, 2.073, 21.969], [2.07, 2.225, 19.122], [7.178, 10.154, 19.412], [1.096, 9.577, 16.826], [8.231, 7.381, 18.217], [3.03, 9.068, 22.164], [9.459, 7.324, 20.243], [5.551, 5.495, 16.141], [7.953, 0.318, 23.975], [4.589, 2.695, 14.304], [0.037, 2.166, 19.64], [2.005, 5.286, 18.725], [2.703, 7.316, 23.977], [3.03, 2.07, 22.163], [6.768, 7.338, 19.548], [8.28, 9.069, 22.164], [3.232, 0.596, 18.633], [2.704, 3.818, 23.978], [4.261, 4.058, 20.113], [9.394, 0.32, 22.451], [5.615, 5.292, 14.195], [8.292, 0.349, 17.951], [1.598, 9.919, 18.951], [4.143, 0.32, 22.451], [5.511, 0.323, 23.925], [0.309, 5.573, 21.97], [8.28, 2.07, 22.162], [5.511, 7.322, 23.928], [0.171, 8.997, 19.923], [0.308, 9.072, 21.968], [4.493, 2.019, 17.924], [1.505, 7.407, 19.976], [6.808, 5.568, 23.554], [5.558, 9.072, 21.969], [9.957, 3.911, 20.359], [9.532, 5.786, 18.207], [7.954, 3.818, 23.977], [3.36, 3.801, 18.287], [10.4, 0.944, 17.053], [7.546, 2.278, 14.018], [0.531, 6.59, 12.534], [0.304, 2.548, 16.374], [2.001, 2.828, 16.222], [8.314, 4.057, 17.711], [9.142, 3.19, 15.897], [5.432, 2.072, 16.125], [7.348, 6.072, 16.994], [4.258, 0.068, 20.291], [2.383, 5.39, 14.047], [2.276, 8.168, 13.634], [2.527, 3.398, 14.138], [2.269, 0.481, 13.753], [0.076, 3.462, 17.842], [9.794, 5.166, 10.708], [6.232, 3.701, 13.268], [4.548, 5.828, 18.151], [4.48, 8.997, 18.154], [9.042, 3.158, 13.971], [1.328, 9.693, 13.572], [5.032, 7.534, 15.843], [8.398, 4.634, 13.841], [4.31, 7.352, 20.323], [5.158, 10.315, 15.686], [5.472, 8.969, 16.58]]}, "structure_after_r2SCAN": {"cell_angstrom": [10.5, 10.5, 29.0], "elements": "O Si Si O O Si Si O O Si O O Si O O O O O Si O O O O O O O O O Si O O Si O O O Si Si O O O Si O O O Si O O Si O O Si Si Si O Si O O O O Si O O Si Si Si O Si Si O O O O O O Hf O Hf Hf O O O O Hf Hf O Hf O O O O O O Hf Hf O O Hf Hf O O Hf O O Hf Hf O O O O Hf Hf O O Hf O O Hf O O O O O Hf O O Hf O Hf O Hf O O O O Hf O O O Hf O O O O Hf O O O V O Zr O Zr O O O O Zr O O O Zr O O V V O O O O V", "tags": "01110100000101101000111101010101000000001111011110100011100101011101100111221122212122111222121122112212222111121121112212121211122222121122112111111111111111111111111111", "positions_angstrom": [[0.079, 10.281, 7.375], [8.784, 3.985, 10.933], [6.57, 5.678, 10.237], [1.132, 3.604, 9.556], [1.404, 2.57, 7.171], [6.912, 3.225, 8.792], [5.028, 10.358, 6.739], [2.867, 2.865, 5.061], [10.083, 4.404, 7.394], [9.795, 4.608, 5.783], [2.537, 8.238, 8.143], [8.375, 3.277, 9.525], [1.362, 2.436, 5.549], [9.081, 7.834, 11.033], [4.689, 0.378, 10.776], [9.0, 10.304, 5.216], [7.307, 6.889, 9.484], [5.268, 10.115, 8.318], [1.043, 3.939, 7.971], [8.203, 4.44, 5.432], [8.717, 9.075, 8.745], [5.396, 6.176, 11.219], [1.596, 1.276, 10.73], [0.919, 9.419, 9.628], [4.459, 1.349, 6.435], [0.24, 10.021, 12.076], [0.972, 0.906, 5.159], [4.348, 8.314, 10.114], [0.024, 10.211, 5.737], [2.117, 3.453, 12.118], [4.045, 9.175, 6.206], [4.899, 1.982, 10.547], [6.815, 3.069, 7.215], [0.403, 8.743, 5.216], [2.076, 5.134, 7.576], [9.358, 0.05, 8.427], [3.682, 5.298, 7.798], [0.218, 3.483, 5.022], [10.279, 6.094, 5.333], [7.656, 1.917, 5.096], [4.023, 6.797, 10.575], [0.204, 3.106, 14.435], [7.357, 4.762, 11.356], [3.556, 2.692, 9.973], [0.621, 7.326, 5.956], [3.728, 5.748, 9.374], [5.363, 2.846, 11.807], [5.255, 9.647, 9.884], [6.758, 9.269, 10.422], [2.228, 7.192, 5.745], [10.266, 6.704, 11.06], [4.264, 2.882, 5.907], [7.805, 0.562, 5.961], [8.265, 0.832, 7.506], [0.51, 0.132, 10.601], [6.063, 2.031, 9.424], [6.175, 4.653, 9.073], [6.435, 10.212, 5.956], [4.238, 3.925, 7.164], [1.978, 6.846, 13.027], [4.31, 6.599, 7.044], [0.899, 6.951, 9.937], [3.308, 7.849, 6.754], [2.08, 2.812, 10.632], [1.078, 8.046, 8.775], [9.714, 0.766, 9.82], [7.058, 3.302, 5.644], [7.966, 8.306, 9.944], [2.955, 6.736, 11.746], [5.545, 3.432, 5.027], [0.199, 7.421, 7.54], [9.238, 3.082, 12.174], [9.507, 0.944, 20.19], [6.838, 9.451, 17.064], [3.798, 4.448, 22.409], [-0.084, 4.45, 23.884], [5.311, 9.699, 19.886], [5.355, 6.155, 19.847], [5.214, 6.202, 21.926], [2.684, 6.197, 22.121], [2.358, 0.946, 23.932], [2.33, 0.728, 16.693], [6.462, 2.697, 23.51], [-0.001, 6.3, 19.737], [7.935, 6.198, 22.121], [6.463, 9.696, 23.51], [6.441, 4.274, 16.477], [6.887, 1.688, 16.692], [0.153, 9.911, 14.892], [7.607, 7.946, 23.933], [5.167, 4.45, 23.881], [5.211, 2.7, 21.924], [2.699, 7.732, 18.584], [1.213, 9.695, 23.511], [8.365, 2.785, 18.708], [6.882, 5.161, 19.232], [1.213, 6.196, 23.512], [3.8, 7.948, 22.41], [3.956, 4.601, 16.447], [1.664, 8.385, 17.078], [1.213, 2.697, 23.509], [-0.083, 0.95, 23.883], [9.344, 9.579, 18.006], [9.05, 4.448, 22.409], [9.049, 7.949, 22.41], [-0.084, 7.952, 23.886], [-0.038, 2.701, 21.926], [1.774, 2.791, 19.103], [6.856, 10.767, 19.423], [0.778, 10.116, 16.79], [7.918, 7.957, 18.189], [2.685, 9.696, 22.121], [9.134, 7.932, 20.204], [5.338, 6.041, 16.081], [7.608, 0.946, 23.932], [4.365, 3.147, 14.304], [-0.255, 2.786, 19.633], [1.714, 5.857, 18.699], [2.358, 7.944, 23.934], [2.684, 2.699, 22.12], [6.442, 7.954, 19.508], [7.934, 9.698, 22.121], [2.908, 1.162, 18.571], [2.359, 4.447, 23.935], [3.958, 4.659, 20.078], [9.048, 0.948, 22.408], [5.479, 5.713, 14.159], [8.025, 0.938, 18.001], [1.301, 10.466, 18.908], [3.798, 0.948, 22.408], [5.166, 0.952, 23.882], [-0.036, 6.202, 21.927], [7.935, 2.699, 22.12], [5.166, 7.951, 23.885], [-0.145, 9.592, 19.886], [-0.037, 9.701, 21.925], [4.215, 2.554, 17.925], [1.185, 8.003, 19.922], [6.463, 6.196, 23.511], [5.213, 9.701, 21.926], [9.631, 4.536, 20.314], [9.28, 6.41, 18.153], [7.609, 4.446, 23.934], [3.08, 4.364, 18.256], [10.105, 1.507, 17.019], [7.303, 2.784, 14.074], [0.438, 6.704, 12.518], [0.069, 3.094, 16.362], [1.761, 3.463, 16.264], [8.079, 4.666, 17.698], [8.998, 3.882, 15.839], [5.22, 2.644, 16.164], [7.109, 6.671, 16.911], [3.916, 0.665, 20.249], [2.276, 5.608, 14.034], [2.138, 8.354, 13.626], [2.323, 3.636, 14.101], [2.169, 0.682, 13.665], [-0.202, 4.02, 17.838], [9.724, 5.246, 10.673], [6.025, 4.12, 13.177], [4.258, 6.422, 18.1], [4.174, 9.588, 18.098], [8.842, 3.578, 13.959], [1.219, 9.896, 13.551], [4.777, 8.084, 15.781], [8.295, 5.063, 13.652], [3.984, 7.96, 20.282], [4.87, 10.908, 15.692], [5.177, 9.53, 16.541]]}, "run_times": ["melt and quench of 2 cells with the learned potential PET-MAD, 64 runs (170 atoms): 2,926 to 6,431 s each on 4 vCPUs (AMD EPYC, Intel Xeon).", "r²SCAN relaxation, 128 runs (170 atoms): 110 to 1,240 s each on 16 vCPUs (AMD EPYC, Intel Xeon).", "HSE06 single point, 3 runs (170 atoms): 637 to 2,384 s each on 16 vCPUs (AMD EPYC, Intel Xeon)."]}